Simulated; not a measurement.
{"material": "AlN with Ca on 16.7% of the cation sites and Hf on 16.7% of the cation sites, as a (0001) film at 0% biaxial strain", "series": ["AlN with 8 X on cation sites and 8 Hf on cation sites, in a cell of 48 formula units, as a film at 0% strain: the element X changes", "AlN with 8 Ca on cation sites and 8 X on cation sites, in a cell of 48 formula units, as a film at 0% strain: the element X changes", "AlN with n Ca on cation sites and n Hf on cation sites, in a cell of 48 formula units, as a film at 0% strain: the number n changes", "AlN with 8 Ca on cation sites and 8 Hf on cation sites, in a cell of 48 formula units, as a film: the strain changes"], "method": "Plane-wave PAW DFT in our DFT code, with static nuclei, in a neutral periodic cell of 48 formula units, Al32Ca8Hf8N48. Structures were searched with the learned potential PET-MAD, which also proposed the steps, and relaxed on r²SCAN+rVV10's forces at the k-point (¼, ¼, ¼). Values in r²SCAN, PBEsol and LDA are each relaxed again in that functional, on its own lattice, and HSE06's are single points on the r²SCAN+rVV10 structures. Energies, gaps and charges are taken on four k-points that include Γ, after a search for lower electronic states, which also tries spin in the main method, and in the others if the gap is narrow. A gap is between the last filled and the first empty level there, a defect's included. The smooth cutoff is centred at 570 eV, or 510 eV in HSE06. The film is a bulk cell with no surfaces, whose plane is held at this strain from the same composition's stress-free wurtzite phase (positive is tensile). Its height is free. The cations are in one fixed quasi-random arrangement. Coordinations are Hoppe's effective ones, with their weighted bond lengths. The dopants' and vacancies' sites aren't searched again in the reversed state, so it can differ in energy. Uniform reversal is a climbing elastic band on which the columns of atoms along c are held in step. The atoms are otherwise free. A barrier is its top over the starting state. That top wasn't tested for a second unstable direction, so a lower way may lie beside it. The polarisation is half the charge that a reversal moves along c, by Berry phases. Those phases, and the images' and the reversed state's energies, are at (¼, ¼, ¼). The steepest slope is the field along c at which the band's own path would run downhill throughout. Nothing is relaxed in a field, so it only estimates the intrinsic coercive field. Real films switch by nuclei and moving walls, at lower fields. The free path holds no atoms, and its barrier depends on the cell's size. It was searched with PET-MAD, on which its way between the saddles rests. The other methods have only the saddle that is highest in the main one.", "known_errors": ["The checks against measurements give mean differences, for r²SCAN+rVV10 unless another method is named. Our marks were set beforehand. A value's is in brackets, and changes between compositions or stresses have to be within 50% of their size, with 80% going the right way.", "The polarisation, against the remanent one of AlScN, AlBN, AlYN, AlGdN, GaScN and ZnMgO films: 7% off on 15 values (mark 10%); the changes are 37% off; 6 of 6 go the right way. This met our marks.", "The steepest slope of a uniform reversal's energy against its polarisation, in stress-free cells, against alloy films' coercive fields: 4.0 times as large on 9 values (mark 50%). This missed our marks. In clamped AlScN it's 6 times. Films switch by nuclei and moving walls.", "That slope's relative changes, against those of coercive fields: the changes are 39% off; 12 of 14 go the right way. This met our marks.", "Barriers have no measured values. Other dopants weren't checked, nor the effects of vacancies.", "VASP's r²SCAN+rVV10 differs by 1% on 6 barriers (of 228 meV per formula unit on average).", "In undoped crystals, on 24 barriers (of 409 meV per formula unit on average), the differences from the RPA are 3% for r²SCAN+rVV10, 4% for r²SCAN, 8% for PBEsol, 4% for LDA and 2% for HSE06.", "The free path is searched twice, the second time harder, and the lower sound one is kept. ", "Our DFT code warns that the Berry phases' mesh is coarse, but 2×2×4 k-points changed 7 polarisations by 0.2% at most.", "Another quasi-random arrangement of the dopants changed 12 uniform barriers by 4% on average, and 19 meV per formula unit at most."], "starting_state": {"r²SCAN+rVV10": {"a_A": 3.298, "c_A": 5.14, "c_over_a": 1.559, "mean_u": 0.3898, "least_and_most_buckling_of_a_column_A": [0.2, 0.75], "volume_per_cation_site_A3": 24.21, "by_element": {"Al": {"coordination": 3.9, "bond_A": 1.91, "bader_charge_e": 2.49}, "Ca": {"coordination": 4.0, "bond_A": 2.279, "bader_charge_e": 1.43}, "Hf": {"coordination": 4.0, "bond_A": 2.047, "bader_charge_e": 2.3}, "N": {"coordination": 3.5, "bond_A": 1.945, "bader_charge_e": -2.28}}, "mean_stress_in_the_plane_GPa": 0.0}, "gap_eV": {"r²SCAN+rVV10": 2.15, "HSE06": 2.94}}, "uniform_reversal": {"by the layered hexagonal structure": {"motion": "Each buckled layer flattens, and buckles the other way.", "barrier_meV_per_formula_unit": {"r²SCAN+rVV10": 312.3, "r²SCAN": 320.4, "PBEsol": 273.0, "LDA": 271.3, "HSE06": 316.1}, "polarisation_uC_per_cm2": {"r²SCAN+rVV10": 112.2, "r²SCAN": 112.4, "PBEsol": 111.3, "LDA": 112.3}, "steepest_slope_as_a_field_there_and_back_MV_per_cm": {"r²SCAN+rVV10": [27.7, 27.8], "r²SCAN": [28.1, 28.2], "PBEsol": [24.8, 25.0], "LDA": [25.2, 25.5]}, "reversed_state's_energy_meV_per_formula_unit": {"r²SCAN+rVV10": -15.8, "r²SCAN": -14.2, "PBEsol": -14.4, "LDA": -16.2}, "r²SCAN+rVV10": {"anions'_mean_travel_against_the_cations_A": 1.12, "effective_charge_of_an_anion_over_that_travel_e": -3.03, "images": {"charge_switched_uC_per_cm2": [0.0, 4.7, 13.6, 29.2, 52.3, 80.0, 109.9, 141.6, 170.9, 194.7, 210.5, 219.7, 224.5], "energy_meV_per_formula_unit": [0.0, 9.4, 43.0, 107.1, 197.8, 279.6, 311.9, 276.4, 189.4, 97.2, 31.2, -5.4, -15.8], "largest_force_left_eV_per_A": 0.03}}, "top": {"r²SCAN+rVV10": {"a_A": 3.298, "c_A": 4.655, "c_over_a": 1.411, "mean_u": 0.4972, "least_and_most_buckling_of_a_column_A": [-0.02, 0.05], "volume_per_cation_site_A3": 21.92, "by_element": {"Al": {"coordination": 3.4, "bond_A": 1.854, "bader_charge_e": 2.5}, "Ca": {"coordination": 4.5, "bond_A": 2.207, "bader_charge_e": 1.38}, "Hf": {"coordination": 4.2, "bond_A": 2.043, "bader_charge_e": 2.32}, "N": {"coordination": 3.2, "bond_A": 1.9, "bader_charge_e": -2.28}}, "mean_stress_in_the_plane_GPa": -22.8}, "gap_eV": {"r²SCAN+rVV10": 1.24, "HSE06": 1.92}}}}, "lowest_free_path_found": {"search": "PET-MAD relaxed 10 paths, towards 1 reversed state. The one that was kept, by its r²SCAN+rVV10 top, began as the route by the layered hexagonal structure, taken by single columns. It has 19 high summits in PET-MAD, of which r²SCAN+rVV10 refined 1.", "barrier_meV_per_formula_unit": {"r²SCAN+rVV10": 39.5, "r²SCAN": 36.7, "PBEsol": 39.1, "LDA": 41.4, "HSE06": 34.7}, "r²SCAN+rVV10": {"barrier_eV_per_cell": 1.9, "barrier_over_the_lowest_uniform_one": 0.13, "columns_at_the_top": {"under a fifth of the way": 9, "on their way": 2, "over four fifths of the way": 13}}, "top": {"r²SCAN+rVV10": {"a_A": 3.298, "c_A": 5.205, "c_over_a": 1.578, "mean_u": 0.523, "least_and_most_buckling_of_a_column_A": [-0.73, 0.8], "volume_per_cation_site_A3": 24.51, "by_element": {"Al": {"coordination": 3.8, "bond_A": 1.903, "bader_charge_e": 2.49}, "Ca": {"coordination": 4.1, "bond_A": 2.301, "bader_charge_e": 1.44}, "Hf": {"coordination": 4.1, "bond_A": 2.057, "bader_charge_e": 2.32}, "N": {"coordination": 3.4, "bond_A": 1.937, "bader_charge_e": -2.29}}, "mean_stress_in_the_plane_GPa": -0.2}, "gap_eV": {"r²SCAN+rVV10": 2.08, "HSE06": 2.86}}}, "changes": {"from": "AlN with Ca on 16.7% of the cation sites and Hf on 16.7% of the cation sites, stress-free", "the barrier to uniform reversal by the layered hexagonal structure, in meV per formula unit": {"r²SCAN+rVV10": 151.0, "r²SCAN": 148.2, "PBEsol": 150.0, "LDA": 154.6, "HSE06": 154.9, "methods_agree_on_the_sign": "yes"}, "the barrier on the lowest free path found, in meV per formula unit": {"r²SCAN+rVV10": 0.0, "r²SCAN": 0.0, "PBEsol": 0.1, "LDA": 0.1, "HSE06": 0.1, "methods_agree_on_the_sign": "too close to tell"}, "the polarisation that reverses by the layered hexagonal structure, in μC/cm²": {"r²SCAN+rVV10": 0.0, "r²SCAN": 0.1, "PBEsol": 0.2, "LDA": 0.2, "methods_agree_on_the_sign": "too close to tell"}}, "r²SCAN+rVV10_structure_at_the_top_by_the_layered_hexagonal_structure": {"cell_A": [[9.894, 0.0, 0.0], [0.0, 11.425, 0.0], [0.0, 0.0, 9.31]], "fractional_positions": {"Al": "0.0095 0.0246 0.9757; 0.1617 0.2542 0.9772; 0.9981 0.1611 0.2459; 0.9945 0.0049 0.4681; 0.1581 0.2527 0.4684; 0.9950 0.1715 0.6989; 0.1517 0.4191 0.7090; 0.9877 0.6813 0.2194; 0.1676 0.9310 0.2268; 0.9868 0.5037 0.4706; 0.9820 0.6692 0.7202; 0.1614 0.9221 0.7201; 0.3308 0.1635 0.2336; 0.5012 0.4024 0.2376; 0.5024 0.2460 0.4890; 0.3326 0.4989 0.9673; 0.5083 0.7265 0.9479; 0.5135 0.9168 0.2360; 0.5201 0.7440 0.4964; 0.5210 0.9039 0.7169; 0.8395 0.2455 0.9638; 0.6635 0.1615 0.2406; 0.6794 0.9960 0.4785; 0.8275 0.2435 0.4808; 0.6710 0.1601 0.7157; 0.8403 0.4081 0.7127; 0.6645 0.4857 0.9539; 0.8387 0.9292 0.2126; 0.6747 0.4959 0.4929; 0.8247 0.7594 0.4846; 0.6862 0.6599 0.7244; 0.8473 0.9279 0.7272", "Ca": "0.1625 0.4143 0.2233; 0.3563 0.9910 0.9735; 0.3503 0.9995 0.4776; 0.3120 0.1524 0.7205; 0.5010 0.4171 0.7201; 0.3297 0.6865 0.7223; 0.6676 0.0070 0.9708; 0.8074 0.7709 0.9629", "Hf": "0.9952 0.5004 0.9655; 0.1578 0.7631 0.9670; 0.1520 0.7557 0.4748; 0.4968 0.2515 0.9684; 0.3399 0.6723 0.2195; 0.3315 0.4949 0.4801; 0.8281 0.4043 0.2290; 0.6729 0.6601 0.2225", "N": "0.9994 0.0038 0.2313; 0.1603 0.2290 0.2378; 0.9926 0.1677 0.4729; 0.1430 0.4211 0.4702; 0.0122 0.0130 0.7102; 0.1370 0.2658 0.7054; 0.0022 0.1820 0.9702; 0.1740 0.4172 0.9657; 0.9766 0.5232 0.2094; 0.1532 0.7584 0.2205; 0.9779 0.6625 0.4692; 0.1489 0.9226 0.4530; 0.9913 0.5051 0.7258; 0.1278 0.7644 0.7177; 0.9926 0.6707 0.9681; 0.1523 0.9302 0.9916; 0.3455 0.9956 0.2280; 0.4999 0.2433 0.2214; 0.3313 0.1952 0.4635; 0.5165 0.4094 0.4718; 0.3403 0.9487 0.7219; 0.5118 0.2309 0.7327; 0.3162 0.1784 0.9874; 0.4945 0.4264 0.9770; 0.3569 0.5008 0.2359; 0.5102 0.7565 0.2317; 0.3422 0.6776 0.4639; 0.5362 0.8983 0.4745; 0.3068 0.4998 0.7016; 0.5346 0.7410 0.7121; 0.3356 0.6605 0.9815; 0.5245 0.8743 0.9754; 0.6735 0.0009 0.2373; 0.8324 0.2311 0.2368; 0.6636 0.1631 0.4686; 0.8347 0.4105 0.4685; 0.6762 0.0003 0.7094; 0.8290 0.2479 0.7064; 0.6788 0.1891 0.9847; 0.8239 0.4052 0.9724; 0.6562 0.4826 0.2289; 0.8355 0.7685 0.2285; 0.6756 0.6556 0.4617; 0.8423 0.9192 0.4860; 0.6963 0.5033 0.7153; 0.8302 0.7571 0.7078; 0.6540 0.6373 0.9813; 0.8637 0.9440 0.9514"}}, "run_times": ["one route's r²SCAN+rVV10 relaxations and elastic bands in our DFT code, with starts and steps from PET-MAD (96 atoms): 1,138 s on 8 vCPUs (AMD EPYC 9755).", "a search for paths with PET-MAD, and its r²SCAN+rVV10 saddles in our DFT code, 2 runs (96 atoms): 2,887 to 7,485 s each on 16 vCPUs (AMD EPYC 9755).", "r²SCAN+rVV10 single points in our DFT code, with a search for lower electronic states and Bader charges (96 atoms): 556 s on 8 vCPUs (AMD EPYC 9755).", "the phases, bands and saddle relaxed again in r²SCAN, in our DFT code, with steps from PET-MAD (96 atoms): 812 s on 8 vCPUs (AMD EPYC 9755).", "r²SCAN single points in our DFT code, with a search for lower electronic states (96 atoms): 293 s on 8 vCPUs (AMD EPYC 9755).", "the phases, bands and saddle relaxed again in PBEsol, in our DFT code, with steps from PET-MAD (96 atoms): 544 s on 8 vCPUs (AMD EPYC 9755).", "PBEsol single points in our DFT code, with a search for lower electronic states (96 atoms): 70 s on 8 vCPUs (AMD EPYC 9755).", "the phases, bands and saddle relaxed again in LDA, in our DFT code, with steps from PET-MAD (96 atoms): 701 s on 8 vCPUs (AMD EPYC 9755).", "LDA single points in our DFT code, with a search for lower electronic states (96 atoms): 82 s on 8 vCPUs (AMD EPYC 9755).", "HSE06 single points in our DFT code, with a search for lower electronic states (96 atoms): 61 s on one H100.", "r²SCAN+rVV10 single points in our DFT code, with a search for lower electronic states and Berry phases (96 atoms): 558 s on 8 vCPUs (AMD EPYC 9755).", "r²SCAN single points in our DFT code, with a search for lower electronic states and Berry phases (96 atoms): 448 s on 8 vCPUs (AMD EPYC 9755).", "PBEsol single points in our DFT code, with a search for lower electronic states and Berry phases (96 atoms): 120 s on 8 vCPUs (AMD EPYC 9755).", "LDA single points in our DFT code, with a search for lower electronic states and Berry phases (96 atoms): 134 s on 8 vCPUs (AMD EPYC 9755)."]}